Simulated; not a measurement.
{"formula": "Ba3Cr2MoO9", "space_group": "P6_3/mmc", "property": "surface energy and band edges", "of": {"face": "(1 0 -1 2)", "termination": "Ba (out of BaO2), with half a plane of Ba at 0.14 Å, 2 O (out of BaO2) at 0.25 Å and Cr at 0.76 Å beneath it as cut"}, "method": {"name": "r²SCAN+U (U = 1 eV on Cr and 2.7 eV on Mo) on a slab, with HSE06 for the band edges that are marked so", "program": "dft", "known_error": "Magnets with a gap are untested, and on ten faces of other crystals ionisation energies were on average 0.8 eV too low in r²SCAN and 0.4 eV off in HSE06, and up to 1.7 and 1.1 too low. No slab in those tests had a U."}, "notes": ["The slab was started in the crystal's magnetic order, and no other was tried at the face.", "The band edges are the crystal's own, and leave out the face's states in the gap.", "The moments are sizes, for each element's outermost atoms, however deep those lie. Each is within a sphere whose radius is about 0.4 of its atom's shortest bond, so a change in that bond at the face changes the value by that alone.", "The cut isn't flat, but goes round some atoms.", "The cut breaks 28.7 Ba–O (2.76 to 3.03 Å) and 6.1 Cr–O (2.05 Å) bonds per nm², for the two new faces together.", "With a U, the d or f electrons at a face may have several states, and no other was sought.", "The slab is bare and stoichiometric. A learned potential (PET-OMat) chose its cut and starting positions, from which r²SCAN+U relaxed it, with its middle held. A reconstruction may have been missed.", "The remaining notes are on the crystal's structure and ground state.", "In our tests on oxides, the gap in r²SCAN with a U missed measured ones by 0.5 eV on average, and was about as often too wide as too narrow.", "r²SCAN+U can choose the wrong magnetic order, or give one to a crystal that really has none."], "values": {"surface_energy_J_per_m2": 1.24, "ionisation_energy_eV": 3.54, "electron_affinity_eV": 1.98, "ionisation_energy_hse06_eV": 4.28, "electron_affinity_hse06_eV": 1.81, "gap_at_face_eV": 1.08, "filled_surface_states_above_valence_top_eV": 0.2, "empty_surface_states_below_conduction_bottom_eV": 0.28, "tensile_surface_stress_averaged_over_directions_N_per_m": -0.1, "outer_atoms_move_out_from_slab_middle_A": {"Ba": -0.26}, "moment_within_spheres_of_topmost_atoms_μB": {"Cr": 2.09}, "their_moment_within_spheres_in_the_crystal_μB": {"Cr": 2.3}}, "structure": {"cell": {"a": 5.702, "c": 13.992}, "sites": [["Ba", "2b", 0, 0, 0.25], ["Ba", "4f", "1/3", "2/3", 0.1007], ["Cr", "4f", "1/3", "2/3", 0.6597], ["Mo", "2a", 0, 0, 0], ["O", "6h", 0.5162, 0.0324, 0.25], ["O", "12k", 0.1608, 0.3216, 0.5783]], "relaxed_in": "r²SCAN+U (U = 1 eV on Cr and 2.7 eV on Mo)", "starting_structure": "a calculated one from the Materials Project", "slab": {"atoms": 180, "thickness_A": 24.2, "surface_cell": {"a": 5.7, "b": 17.13, "gamma": 90.0}}}, "ground_state": {"method": "r²SCAN+U", "program": "dft", "energy_above_hull_meV_per_atom": 0, "magnetic_order": "antiferromagnetic"}, "notes_on_the_results": {"notes": ["Another cut of this face gives 1.28 J/m²."]}, "run_times": {"this_property": ["The learned potential PET-OMat, first guess at the structure, which DFT may not use (60 atoms): 8 s on 4 vCPUs (Intel Xeon).", "The learned potential PET-OMat, screening and relaxations of candidate slabs, 6 runs: from 7 s (at most 96 atoms) to 10 min (at most 200 atoms, 8 faces) on 16 vCPUs, summing to 16 min.", "r²SCAN+U relaxation in a fixed cell, 8 runs (spin-polarised, cell with vacuum): from 4.5 min (120 atoms, 3 k-points, 8 steps) to 6.3 min (180 atoms, 6 k-points, 5 steps) on 16 vCPUs (Intel Xeon), summing to 41 min.", "r²SCAN+U single point, 15 runs (spin-polarised): from 24 s (60 atoms, 24 k-points) to 13 min (180 atoms, 8 k-points, cell with vacuum) on 16 vCPUs (Intel Xeon), summing to 63 min.", "r²SCAN+U single point with band energies, 5 runs (spin-polarised): from 44 s (60 atoms, 18 k-points, bands at 1 k-point) to 34 min (180 atoms, 8 k-points, bands at 18 k-points, cell with vacuum) on 16 vCPUs, summing to 76 min.", "HSE06 single point with band energies (60 atoms, 8 k-points, bands at 4 k-points, spin-polarised): 2.5 min on 32 vCPUs (Intel Xeon).", "HSE06 single point, 4 runs (120 atoms, spin-polarised, cell with vacuum): from 7.8 min (2 k-points) to 21 min (3 k-points) on 16 vCPUs (Intel Xeon), summing to 55 min.", "Together these used 68 vCPU-hours.", "These runs were for 4 cuts of its faces together."]}}